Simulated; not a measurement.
{"formula": "Zr4O5N2", "space_group": "I4cm", "property": "electric field gradients and quadrupole couplings", "method": {"name": "r²SCAN", "program": "dft", "known_error": "In our tests on 74 crystals, 83 quadrupole couplings of various elements lay typically 10% from the measured ones, and within 25% four times in five, though small ones can be far off."}, "notes": ["The gradients are for atoms at rest. Vzz is the tensor's principal value of largest size. A coupling is the size of eQVzz/h, for the isotope's tabulated quadrupole moment Q (Stone, IAEA, INDC(NDS)-0833, 2021). A site's number counts its element's sites in the structure's order.", "The remaining notes are on the crystal's structure and ground state.", "The gap in r²SCAN is typically 20 to 30% too narrow, by our tests."], "caution": "Some of these results are doubtful; see the notes after them.", "values": {"sites": {"Zr1": {"Vzz_1e21_V_per_m2": 3.03, "asymmetry": 0.0, "isotope": "91Zr", "quadrupole_coupling_size_MHz": 12.9, "highest_NQR_line_MHz": 3.87}, "Zr2": {"Vzz_1e21_V_per_m2": 1.68, "asymmetry": 0.06, "isotope": "91Zr", "quadrupole_coupling_size_MHz": 7.13, "highest_NQR_line_MHz": 2.14}, "Zr3": {"Vzz_1e21_V_per_m2": -11.7, "asymmetry": 0.77, "isotope": "91Zr", "quadrupole_coupling_size_MHz": 49.9, "highest_NQR_line_MHz": 13.7}, "Zr4": {"Vzz_1e21_V_per_m2": 6.28, "asymmetry": 0.38, "isotope": "91Zr", "quadrupole_coupling_size_MHz": 26.7, "highest_NQR_line_MHz": 7.8}, "O1": {"Vzz_1e21_V_per_m2": 1.81, "asymmetry": 0.32, "isotope": "17O", "quadrupole_coupling_size_MHz": 1.12, "highest_NQR_line_MHz": 0.33}, "O2": {"Vzz_1e21_V_per_m2": -2.08, "asymmetry": 0.79, "isotope": "17O", "quadrupole_coupling_size_MHz": 1.29, "highest_NQR_line_MHz": 0.353}, "O3": {"Vzz_1e21_V_per_m2": 2.19, "asymmetry": 0.92, "isotope": "17O", "quadrupole_coupling_size_MHz": 1.35, "highest_NQR_line_MHz": 0.363}, "N1": {"Vzz_1e21_V_per_m2": 1.17, "asymmetry": 0.34, "Vzz_axis": "at right angles to c", "isotope": "14N", "quadrupole_coupling_size_MHz": 0.577, "highest_NQR_line_MHz": 0.483}, "N2": {"Vzz_1e21_V_per_m2": 1.44, "asymmetry": 0.2, "Vzz_axis": "at 41° to its shortest bond (to Zr)", "isotope": "14N", "quadrupole_coupling_size_MHz": 0.714, "highest_NQR_line_MHz": 0.57}}}, "structure": {"cell": {"a": 10.21, "c": 10.089}, "sites": [["Zr", "4a", 0, 0, 0], ["Zr", "4b", 0.5, 0, 0.0346], ["Zr", "8c", 0.229, 0.729, 0.0233], ["Zr", "16d", 0.0297, 0.2443, 0.2508], ["O", "8c", 0.122, 0.622, 0.1802], ["O", "16d", 0.1036, 0.137, 0.6262], ["O", "16d", 0.1169, 0.1495, 0.8808], ["N", "8c", 0.1105, 0.6105, 0.8914], ["N", "8c", 0.1365, 0.6365, 0.6127]], "relaxed_in": "r²SCAN", "starting_structure": "a calculated one from the Materials Project"}, "ground_state": {"method": "r²SCAN", "program": "dft", "energy_above_hull_meV_per_atom": 1, "magnetic_order": "none"}, "notes_on_the_results": {"notes": ["By Löwdin's projections, N1's p orbital along the axis of Vzz holds 1.44 electrons, and the two across it 1.45 each on average; N2's p orbital along the axis of Vzz holds 1.42 electrons, and the two across it 1.44 each on average. These counts move charge from anions to cations, so they compare only between sites with like neighbours, and to about 0.03 electron. In our tests an imbalance of under 0.2 electron followed the gradient poorly.", "Where the asymmetry is near 1, Vzz's sign and axis say little.", "The remaining notes are on the crystal's structure and ground state.", "Learned potentials relaxed some other structures of this formula and put them higher, and DFT didn't calculate them, so one may still be lower."]}, "run_times": {"this_property": ["r²SCAN single point with electric field gradients (44 atoms, 72 k-points): 17 s on 16 vCPUs (AMD EPYC).", "r²SCAN single point (44 atoms, 72 k-points): 32 s on 16 vCPUs (AMD EPYC).", "Together these used 13 vCPU-minutes."]}}